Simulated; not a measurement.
{"formula": "CaRh2Ge2", "space_group": "I4/mmm", "property": "plasma frequency and Fermi velocity", "method": {"name": "r²SCAN", "program": "The DFT code and BoltzTraP2 26.3.1", "known_error": "In our tests on 28 metals, its plasma frequencies missed the measured ones by 13% in the median and were mostly too high, most of all in the magnets Fe and FeSn, at 1.7 and 2.6 times the measured."}, "notes": ["BoltzTraP2 interpolated the bands from 210 irreducible k-points. The sums over the Fermi surface are at 300 K, without spin–orbit coupling. The plasma frequency is Drude's, unscreened. All electrons are taken to have one mean free path λ, which isn't calculated. Correlations that make electrons heavier are left out."], "values": {"plasma_frequency_eV": 4.4, "rms_fermi_velocity_1e5_m_per_s": 7.0, "resistivity_times_mean_free_path_1e-16_ohm_m2": 18.4, "lowest_plasma_frequency_eV": 3.86, "highest_plasma_frequency_eV": 5.31, "resistivity_times_mean_free_path_along_best_axis_1e-16_ohm_m2": 14.3, "resistivity_times_mean_free_path_along_worst_axis_1e-16_ohm_m2": 21.5}, "structure": {"cell": {"a": 4.141, "c": 10.425}, "sites": [["Ca", "2a", 0, 0, 0], ["Rh", "4d", 0, 0.5, 0.25], ["Ge", "4e", 0, 0, 0.3732]], "relaxed_in": "r²SCAN", "starting_structure": "a calculated one from the Materials Project"}, "ground_state": {"method": "r²SCAN", "program": "dft", "energy_above_hull_meV_per_atom": 0, "magnetic_order": "none"}, "notes_on_the_results": {"notes": ["The plasma frequency is 3.86 eV in the ab plane and 5.31 along c, with a root mean square of 4.40.", "The resistivity times λ is 21.5 × 10⁻¹⁶ Ω m² in the ab plane and 14.3 along c, with a harmonic mean of 18.4."]}, "run_times": {"this_property": ["r²SCAN single point with band energies, 3 runs (5 atoms, 512 k-points): from 5 s (bands at 89 k-points) to 19 s (bands at 320 k-points) on 4 vCPUs (AMD EPYC), summing to 32 s.", "BoltzTraP2, band interpolation and Boltzmann transport, 2 runs (5 atoms, 5 bands): 7 s (89 irreducible k-points) and 8 s (210 irreducible k-points) on 4 vCPUs (AMD EPYC).", "Together these used 3.1 vCPU-minutes."]}}